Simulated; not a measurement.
{"formula": "CsUNb2O8", "space_group": "P-3m1", "property": "refractive index and optical absorption", "method": {"name": "r²SCAN+U by independent particles, moved to HSE06's gap, without excitons, local fields, phonons or spin–orbit coupling", "program": "dft", "known_error": "We have no test on magnets, and in our tests on 54 other crystals with direct gaps over 1.2 eV, it missed the refractive index measured below the gap by 3% on average."}, "notes": ["In a magnet one shift for all transitions is crude, and those within an ion's own shell, which colour many such crystals, are missing. With uranium, spin–orbit coupling could lower the edge by anything from almost nothing to about 1.2 eV, and no value from this spectrum is corrected for that. If p, d or f levels of uranium form a band edge, spin–orbit coupling mixes them, which can brighten a weak or forbidden transition, though not one that parity forbids, and can shrink the spread between polarisations. r²SCAN+U misplaces the f levels of uranium, so the transitions from or to them are unreliable.", "Spin–orbit coupling, which is left out, splits a partly filled f shell, and may change the gap and this spectrum markedly.", "The onsets share the error of HSE06's gap. We have no test on such magnets, and in our tests on four magnetic dioxides of actinides HSE06 missed the measured gap by 0.3 eV on average.", "The remaining notes are on the crystal's structure and ground state.", "The ground state's moments on uranium are the spins alone, without the orbital moments that spin–orbit coupling brings. The real moments on uranium, and their order, may be quite different, or they may vanish.", "In our tests on UO₂, CeO₂ and CeF₃, the gap in r²SCAN+U was about 1 to 3 eV too narrow (against the measured gaps in Chen and Kaltsoyannis, J. Phys. Chem. C 126, 11426, 2022; Lukens et al., Chemical Science, 2023; and Itoh et al., Journal of Luminescence, 2009).", "With spin–orbit coupling a gap in r²SCAN+U is usually too narrow, so it needn't be nearer the real one than the gap without.", "r²SCAN+U can choose the wrong magnetic order, or give one to a crystal that really has none."], "caution": "The crystal's structure or ground state is in some doubt; see the notes after the results.", "structure": {"cell": {"a": 6.084, "c": 8.203}, "sites": [["Cs", "1a", 0, 0, 0], ["U", "1b", 0, 0, 0.5], ["Nb", "2d", "1/3", "2/3", 0.2714], ["O", "2d", "1/3", "2/3", 0.0589], ["O", "6i", 0.1634, 0.8366, 0.3442]], "relaxed_in": "r²SCAN+U (U = 1 eV on uranium)", "starting_structure": "a calculated one from the Alexandria database"}, "values": {"refractive_index_at_long_wavelengths": 1.78, "electronic_permittivity": 3.17, "refractive_index_at_589_nm": 1.82, "refractive_index_at_589_nm_by_polarisation": {"across c": 1.8, "along c": 1.86}, "birefringence_at_long_wavelengths": 0.066, "birefringence_at_589_nm": 0.068, "abbe_number": 31, "onset_of_direct_absorption_at_1_per_μm_eV": 5.04, "onset_above_band_gap_eV": 1.29, "onset_of_direct_absorption_at_10_per_μm_eV": 5.24, "direct_absorption_at_589_nm_per_μm": 0, "efficiency_of_an_ideal_solar_cell_0.5_μm_thick_by_direct_absorption_percent": 0.0}, "ground_state": {"method": "r²SCAN+U", "program": "dft", "energy_above_hull_meV_per_atom": 99, "magnetic_order": "ferromagnetic", "kind_of_order_is_decided_in_this_method": false}, "notes_on_the_results": {"notes": ["Every transition is moved up by 1.31 eV, which makes the least direct gap 3.76 eV, as in HSE06. That is also its band gap, to within 0.02 eV.", "The transition across r²SCAN+U's least direct gap, at A, is forbidden or nearly so: its Kane energy 2|p|²/m is under 0.01 eV. The first transition at that point whose mean Kane energy is 1 eV or more lies 1.39 eV higher.", "Direct absorption that is under 1 per μm, but can still matter in a thick piece, begins at the least direct gap of 3.76 eV.", "Some polarisation reaches 1 per μm at 5.02 eV, and at 5.18 eV all of them do, a spread of 0.16 eV. By axis, it is first reached at 5.02 eV across c and 5.18 eV along c.", "Up to 11 eV, the mean ε₂, smoothed by 0.1 eV, has peaks of 2.8 at 5.5 eV, 3.5 at 7.5 eV and 4.8 at 9.2 eV.", "The remaining notes are on the crystal's structure and ground state.", "The magnetic order is undecided, since the lowest states are too close to rank with confidence."]}, "run_times": {"this_property": ["HSE06 single point with band energies, 2 runs (12 atoms, 36 k-points, bands at 3 k-points, spin-polarised): 57 s each on 16 vCPUs (AMD EPYC).", "PBEsol+U single point, 2 runs (12 atoms, 18 k-points, spin-polarised): 12 s each on 4 vCPUs (Intel Xeon).", "PBEsol+U search for the lowest filling of the orbitals (12 atoms, 18 k-points, spin-polarised, light settings): 1.8 min on 4 vCPUs (Intel Xeon).", "r²SCAN+U single point with independent-particle optics, 2 runs (12 atoms, 144 k-points, spin-polarised): 1.8 min (1 k-point for the optics, 43 empty bands) and 27 min (72 empty bands, k·p interpolation between the k-points) on 4 vCPUs (Intel Xeon).", "Together these used 2.6 vCPU-hours."]}}